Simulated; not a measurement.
{"formula": "Nb6W5Fe", "space_group": "Immm", "property": "orbital make-up of the electronic states", "method": {"name": "r²SCAN, with Löwdin's projections of the states", "program": "our DFT code", "known_error": "In our tests on 61 crystals, our DFT code and VASP agreed within 0.05 eV on a centre and 1 point on a share nine times in ten, but another choice of orbitals often changes a share by 10 to 60% of itself, and typically moves a centre by 0.1 eV, or by 0.3 for an early metal's d and 0.7 for a metal's p."}, "notes": ["Our DFT code projects the states on free atoms' orbitals, made orthogonal by Löwdin's method, and our own script averages over energy, so counts and shares are approximate.", "A shell's centre is the mean energy of the middle 80% of its filled states, over all its element's atoms, and its marks are the means around their 10% and 90% points. Its count includes its share of the bonds, so a formally empty shell has one too.", "Energies are from the Fermi level, and states are counted down to −12 eV, or −17 for Nb 4d and W 5d. A shell may have gaps between its marks, so its centre is a mean and needn't be a level. Weight in a distant band can pull a mark far out, and the centre too.", "Densities of states are of both spins, and are converged to about 5%, except beside narrow peaks and in dips. Those at the Fermi level are averaged over about 0.1 eV, so beside a steep edge they take in its tail.", "The rest of the states lies in shells that aren't named, such as most elements' outer s, or in no orbital, as between the atoms. Most metals' empty p shells aren't projected on, so their neighbours' counts and shares take in part of that weight.", "These states are calculated without spin–orbit coupling, which would split W 5d.", "The remaining notes are on the crystal's structure and ground state.", "r²SCAN puts the magnetic metals Cr, Fe and Co too low in energy beside many of their compounds, so one that has been made can seem unstable, most of all where that element is among its competing phases.", "r²SCAN can give a metal moments that are too large, or that the real one lacks, and can choose the wrong order."], "values": {"filled_shells": {"Nb 4d": {"electrons_per_atom": 4.3, "centre_eV": -2.25, "lower_mark_eV": -4.3, "upper_mark_eV": -0.6}, "W 5d": {"electrons_per_atom": 5.0, "centre_eV": -2.11, "lower_mark_eV": -4.0, "upper_mark_eV": -0.6}, "Fe 3d": {"electrons_per_atom": 6.7, "centre_eV": -2.14, "lower_mark_eV": -3.6, "upper_mark_eV": -0.6}}, "states_at_the_fermi_level_per_eV_per_atom": 0.53, "mean_states_per_eV_per_atom_in_ranges_from_the_fermi_level": {"−1.5 to 0 eV": 1.21, "−0.3 to 0 eV": 0.66, "0 to 0.3 eV": 0.57, "0 to 1.5 eV": 0.52}, "shares_at_the_fermi_level_percent": {"W 5d": 36, "Nb 4d": 36, "Fe 3d": 11, "the rest": 17}, "states_at_the_fermi_level_per_eV_per_atom_of_its_element": {"Nb 4d": 0.38, "W 5d": 0.47, "Fe 3d": 0.71}}, "structure": {"cell": {"a": 4.539, "b": 6.419, "c": 13.612}, "sites": [["Nb", "4g", 0, 0.2519, 0], ["Nb", "8l", 0, 0.249, 0.3345], ["W", "2b", 0, 0.5, 0.5], ["W", "4i", 0, 0, 0.1664], ["W", "4j", 0.5, 0, 0.3341], ["Fe", "2c", 0.5, 0.5, 0]], "relaxed_in": "r²SCAN", "starting_structure": "a guess, made by putting other elements into a known structure and scaling its cell"}, "ground_state": {"method": "r²SCAN", "program": "our DFT code", "energy_above_hull_meV_per_atom": 60, "magnetic_order": "antiferromagnetic"}, "notes_on_the_results": {"notes": ["Within 1.5 eV of the Fermi level the density of states, per eV and atom and averaged over about 0.1 eV, is highest (1.68) at −0.85 eV. It stays above half of that from −2.68 to −0.28 eV, which reaches beyond those 1.5 eV. Within 1.5 eV of the Fermi level it is lowest (0.36) at +0.85 eV."]}, "run_times": {"this_property": ["Our DFT code, r²SCAN single point with density of states (24 atoms, 144 k-points, 1,152-point k-mesh for the density of states, spin-polarised): 4.3 min on 16 vCPUs (AMD EPYC)."]}}